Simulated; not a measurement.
{"formula": "Ca3Ga3TaSi2O14", "space_group": "P321", "property": "the elastic constants, and the bulk, shear and Young's moduli", "method": {"name": "small strains, starting from the crystal as relaxed in r²SCAN", "program": "VASP 6.6.1", "run_in": "r²SCAN", "as_run": ["VASP strained the relaxed crystal, in r²SCAN."], "in_general": "The cell is strained slightly along each independent direction, its atoms are relaxed, and the elastic constants are read from the stresses, in the ground state's own method and magnetic order. The moduli are Hill's means for a dense polycrystal at 0 K. They say how a perfect crystal gives at first, and nothing of when it yields or breaks. Our DFT code, VASP or ABINIT gives the forces and stresses, and our own scripts fit the constants to them. Outside our DFT code they also relax the atoms, and they correct VASP's stress for its cutoff."}, "notes": ["VASP strained the relaxed crystal, in r²SCAN."], "structure": {"cell": {"a": 8.105, "c": 4.981}, "sites": [["Ca", "3e", 0.4236, 0, 0], ["Ga", "3f", 0.7451, 0, 0.5], ["Ta", "1a", 0, 0, 0], ["Si", "2d", "1/3", "2/3", 0.5516], ["O", "2d", "1/3", "2/3", 0.231], ["O", "6g", 0.0839, 0.2251, 0.2361], ["O", "6g", 0.1553, 0.6786, 0.6909]], "relaxed_in": "r²SCAN", "starting_structure": "a measured one from the Crystallography Open Database"}, "values": {"bulk_modulus_in_GPa": 113, "shear_modulus_in_GPa": 41, "Young's_modulus_in_GPa": 109}, "notes_on_the_results": {"notes": ["Elastic constants in GPa (atoms relaxed under strains of about 1%, x along a and y in the plane of a and b): C₁₁ = 161, C₁₂ = 78.8, C₁₃ = 80.5, C₃₃ = 230, C₄₄ = 32.6, C₁₄ = −1.6.", "A polycrystal, by Hill's mean: bulk modulus 113 GPa, shear modulus 40.7 GPa, Young's modulus 109 GPa, Poisson's ratio 0.34."]}, "run_times": {"this_calculation": ["The learned potential PET-OMat, finite-difference Hessian to precondition DFT's relaxation, 5 runs (23 atoms): 9 to 16 s each on 4 vCPUs (AMD EPYC), summing to 71 s.", "VASP, r²SCAN relaxation in a fixed cell for the elastic constants, 5 runs (23 atoms, 72 k-points): from 8.4 min (2 steps) to 31 min (5 steps) on 16 vCPUs (AMD EPYC), summing to 1.9 h.", "Together these used 31 vCPU-hours."]}}